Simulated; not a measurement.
{"formula": "FeVO4", "space_group": "P-1", "property": "relaxed structure and formation energy", "method": {"name": "r²SCAN+U (U = 2.5 eV on Fe and 1 eV on V)", "program": "dft", "known_error": "On oxides and halides with a U in our tests, it missed measured formation enthalpies by 0.03 eV per atom and volumes by 1% on average. Its competing phases and elements may have used any of our builds. Put on one zero, their energies agreed within 0.13 meV per atom in nine of ten, but about one magnetic run in fifty ended in another state."}, "notes": ["A learned potential took the relaxation's first steps, and DFT finished it. No distortion of lower symmetry was looked for, except any that an order of spins or orbitals brings, so the crystal may be unstable against one.", "The hull is built from a list of measured and predicted phases of these elements, in the same method. Most of those were relaxed by a learned potential and then loosely by DFT, which in a few left the potential's cell as it was.", "The energies of the metals with a U, and of O₂, F₂ and Cl₂, each have a shift that is fitted to measured formation enthalpies.", "A label such as Fe1 counts that element's sites, in the structure's order.", "The formation energy is relative to Fe's fitted energy, V's fitted energy and O₂'s fitted energy.", "In our tests on oxides, the gap in r²SCAN with a U missed measured ones by 0.5 eV on average, and was about as often too wide as too narrow.", "r²SCAN+U can choose the wrong magnetic order, or give one to a crystal that really has none."], "structure": {"cell": {"a": 6.715, "b": 8.074, "c": 9.352, "alpha": 96.8, "beta": 106.44, "gamma": 101.6}, "sites": [["Fe", "2i", 0.0266, 0.1957, 0.4856], ["Fe", "2i", 0.2431, 0.8067, 0.088], ["Fe", "2i", 0.4673, 0.3899, 0.7113], ["V", "2i", 0.0059, 0.4972, 0.7576], ["V", "2i", 0.2004, 0.1014, 0.8419], ["V", "2i", 0.4772, 0.2004, 0.3718], ["O", "2i", 0.0499, 0.3546, 0.3468], ["O", "2i", 0.0557, 0.2006, 0.9269], ["O", "2i", 0.0551, 0.0294, 0.6472], ["O", "2i", 0.1503, 0.3732, 0.6765], ["O", "2i", 0.1602, 0.5958, 0.9296], ["O", "2i", 0.2365, 0.6325, 0.2352], ["O", "2i", 0.2541, 0.9373, 0.9242], ["O", "2i", 0.2669, 0.7976, 0.5393], ["O", "2i", 0.3519, 0.0149, 0.2482], ["O", "2i", 0.3565, 0.2317, 0.5177], ["O", "2i", 0.4516, 0.2378, 0.8587], ["O", "2i", 0.4734, 0.3717, 0.2805]], "relaxed_in": "r²SCAN+U (U = 2.5 eV on Fe and 1 eV on V)", "before_relaxation": {"source": "a measured one from the Crystallography Open Database", "space_group": "P-1", "cell": {"a": 6.719, "b": 8.06, "c": 9.254, "alpha": 96.65, "beta": 106.57, "gamma": 101.6}, "sites": [["Fe", "2i", 0.0312, 0.1943, 0.488], ["Fe", "2i", 0.248, 0.8058, 0.0912], ["Fe", "2i", 0.466, 0.3894, 0.7116], ["V", "2i", 0.005, 0.4969, 0.7567], ["V", "2i", 0.1995, 0.1016, 0.8433], ["V", "2i", 0.4794, 0.2009, 0.3727], ["O", "2i", 0.0505, 0.3548, 0.3476], ["O", "2i", 0.0526, 0.199, 0.928], ["O", "2i", 0.0537, 0.0273, 0.6472], ["O", "2i", 0.1514, 0.372, 0.6772], ["O", "2i", 0.1586, 0.5954, 0.9291], ["O", "2i", 0.2389, 0.633, 0.2351], ["O", "2i", 0.2548, 0.9375, 0.926], ["O", "2i", 0.2641, 0.796, 0.5385], ["O", "2i", 0.3549, 0.0156, 0.2486], ["O", "2i", 0.3569, 0.2308, 0.5193], ["O", "2i", 0.453, 0.2388, 0.8611], ["O", "2i", 0.4727, 0.3723, 0.2803]]}}, "values": {"formation_energy_eV_per_atom": -2.071, "energy_above_hull_meV_per_atom": 0, "band_gap_eV": 2.59, "gap_is_direct": false, "least_direct_gap_eV": 2.61, "density_g_per_cm3": 3.64, "volume_Å3_per_atom": 13.0, "magnetic_order": "antiferromagnetic", "kind_of_order_is_decided_in_this_method": true, "net_moment_μB_per_formula_unit": 0.0, "dimensions_of_bonding": 3, "is_polar": false, "nearest_neighbours_Å": {"V–O": 1.65, "Fe–O": 1.87}, "neighbours": {"Fe1 and Fe2": "6 O at 1.93 to 2.13 Å [FeO₆ octahedron, uneven bonds, angles 76 to 103°]", "Fe3": "5 O at 1.87 to 2.03 Å [distorted FeO₅ trigonal bipyramid]", "V1, V2 and V3": "4 O at 1.65 to 1.79 Å [VO₄ tetrahedron, angles 106 to 113°]", "O1, O2, O5, O7, O8, O9 and O12": "1 V at 1.65 to 1.71 Å and 1 Fe at 1.87 to 1.99 Å (V–O–Fe 140 to 170°)", "O3, O4, O6, O10 and O11": "1 V at 1.77 to 1.79 Å and 2 Fe at 1.94 to 2.13 Å"}, "shortest_distances_of_other_pairs_Å": {"Fe–Fe": 3.08, "Fe–V": 3.22, "V–V": 3.77}, "lowest_mixture_of_other_formulas": [{"formula": "Fe2V4O13", "space_group": "P2_1/c", "share_of_atoms": 0.792, "formation_energy_eV_per_atom": -2.169, "structure_is_from": "the Materials Project"}, {"formula": "Fe2O3", "space_group": "R-3c", "share_of_atoms": 0.208, "formation_energy_eV_per_atom": -1.703, "structure_is_from": "the Materials Project"}], "energy_above_that_mixture_meV_per_atom": 0}, "measured": ["Measured at an unlisted temperature: a = 6.719 Å, b = 8.060 Å, c = 9.254 Å, α = 96.65°, β = 106.57° and γ = 101.60° (Robertson and Kostiner, Journal of Solid State Chemistry 4, 29, 1972; COD 1525160). The relaxed volume is 1.2% larger. In the measured cell, the relaxed fractional coordinates put every atom within 0.04 Å of its measured place.", "The measured magnetic order of its Fe atoms is antiferromagnetic, in a helical pattern, at 2 K, by neutron diffraction, on a single crystal (Daoud-Aladine et al., arXiv:0812.4429, 2008).", "The measured ordered moment of its Fe atoms is 4.51 μB, the largest of three sites, along the ellipse's major axis, at 2 K, by neutron diffraction (quoted by Colson et al., arXiv:1409.6942, 2014).", "The measured Néel temperature of its Fe atoms is 22 K, by heat capacity and magnetic susceptibility, on a polycrystal (Daoud-Aladine et al., arXiv:0812.4429, 2008).", "The measured bulk modulus is 80 ± 4 GPa, by x-ray diffraction under pressure, on a single crystal (quoted by Panchal et al., The Journal of Physical Chemistry C, 2025).", "A real order can be non-collinear, or repeat over a longer distance than any of the few arrangements that are calculated.", "An ordered moment that is measured by neutrons includes the orbital part, and in an antiferromagnet is lowered by zero-point fluctuations of the spins, while a calculated one is the spin within a sphere.", "Measured: band gap 2.1 eV (phase I).", "Measured: density 3.68 g/cm³.", "Measured: density 3.6 g/cm³.", "Measured: formation enthalpy -277.72 kcal/mol (298 K).", "Measured: optical gap 2.1 eV.", "Measured: volume 12.85 Å³/atom (diffraction)."], "notes_on_the_results": {"notes": ["Through its 6 O, Fe1 shares edges with 2 Fe, and corners with 6 V. Through its 6 O, Fe2 shares an edge with 1 Fe, and corners with 6 V. Through its 5 O, Fe3 shares edges with 2 Fe, and corners with 5 V. Through their 4 O, V1 and V2 each share corners with 6 Fe. Through its 4 O, V3 shares corners with 5 Fe.", "Another structure of this formula, a measured one (COD 1544379) in space group Cmcm, lies 4 meV per atom above the crystal, which counts as a tie, and its volume is about 8% smaller.", "The relaxed crystal is itself among the listed phases, one from the Materials Project, and the Materials Project or the COD lists a sample in its space group.", "Occupations of the d shells' natural orbitals, out of 1 for each spin, with U = 2.5 eV on Fe and 1 eV on V: Fe1, majority 0.99 × 4, 0.98 and minority 0.25, 0.23, 0.10, 0.09, 0.08; Fe2, majority 0.99 × 3, 0.98 × 2 and minority 0.24, 0.23, 0.09 × 2, 0.08; Fe3, majority 0.99 × 4, 0.98 and minority 0.26, 0.20, 0.15, 0.10, 0.08; V1, majority 0.37, 0.35, 0.33, 0.30, 0.28 and minority 0.35, 0.33, 0.32, 0.29, 0.28. Other sites are left out.", "The band gap is indirect, from the zone-boundary point k = (0, 0.5, −0.5) to a point near k = (0.56, 0, −0.31). The least direct gap lies at the zone-boundary point k = (0.5, 0, −0.5). Here k is in the reciprocal axes of the conventional cell."]}, "run_times": {"relaxation_and_ground_state": ["The learned potential PET-OMat, first guess at the structure, which DFT may not use (36 atoms): 23 s on 4 vCPUs (Intel Xeon).", "r²SCAN+U single point, 56 runs: from 9 s (36 atoms, 24 k-points, light settings) to 2.1 min (36 atoms, 96 k-points, spin-polarised) on 16 vCPUs, summing to 28 min.", "r²SCAN+U relaxation, 4 runs (36 atoms, 24 k-points, spin-polarised, 5 steps): 30 to 63 s each on 16 vCPUs (AMD EPYC), summing to 3.0 min.", "r²SCAN+U single point with band energies, 2 runs (36 atoms, 96 k-points, spin-polarised): 2.8 min (bands at 60 k-points) and 3.5 min (bands at 92 k-points) on 16 vCPUs (AMD EPYC).", "Together these used 10 vCPU-hours."]}}